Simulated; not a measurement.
{"compound": "Os(C9H12)(C6H10)(CO)", "formula": "C16H22OOs", "g_per_mol": 420.6, "ligands_with_charges_guessed_from_their_bond_lengths": {"C9H12": "C1=CC2CC=CC(C1)C2, bound by 4 C in the start", "C6H10": "C=C(C)C(=C)C, bound by 4 C in the start", "CO": "[C-]#[O+], bound by 1 C in the start"}, "crystal": "This packing is hypothetical. The start is the measured structure of Ru(C9H12)(C6H10)(CO) (at 200 K, Hiroi et al., 2014, doi:10.1021/om500927z; COD 4084665), with its Ru replaced by Os. A real crystal of the compound, if there is one, may pack or join in another way, which would probably make it less volatile. As it's used here, it's in P-1 and is made of molecules, with 2 C16H22OOs in a primitive cell.", "method": "Plane-wave PAW DFT in VASP 6.6.1, at 520 eV, without spin–orbit coupling. rev-vdW-DF2 relaxed the crystal, with its cell and in its starting symmetry unless a mode at Γ proved clearly unstable, and the free molecule. r²SCAN-D4, r²SCAN+rVV10 and, in all but the dearest crystals, PBE0-D4 are single points on those structures. The compound is taken to stay this crystal and to evaporate whole: melting, other crystal forms, the loss of a ligand and decomposition weren't calculated, so a value doesn't show that it can be sublimed. Each molecule is in a cube that keeps it over 9 Å from its images, with a dipole correction. The crystal's k-mesh is 2×2×2 for its energies, in a primitive cell of 7.4×8.5×11.8 Å. PBE0's exact exchange is cut off at 7 Å in both phases. No larger or smaller molecule was tried in the vapour. Every method shares rev-vdW-DF2's harmonic vibrations. The crystal has no thermal expansion or disorder, which overstates the entropy of sublimation and the pressure. The gas is ideal, with one conformer and any mirror image. Above its melting point the real pressure is the liquid's, which is lower. The vibrations come from finite differences, of 0.007 Å in the gas and 0.007 Å in the crystal, in a cell of 240 atoms at one k-point, with Phonopy and no dipole–dipole correction. Imaginary modes count as real, and none as under 8 cm⁻¹. By our own approximation, each group that can turn has a weak further spring, so that its entropy tends to a free rotor's and doesn't grow without limit.", "known_errors": ["In a check against measurements, rev-vdW-DF2 met our marks for enthalpies and temperatures, but missed our mark for changes between like compounds. They're mostly halides, carbonyls, cyclopentadienyls and β-diketonates, with no amide or alkoxide. Some vibrations, single points and gases' shapes were redone after its first scores.", "On 69 measured crystals the enthalpy's mean error was 13% in rev-vdW-DF2, 13% in r²SCAN-D4, 19% in r²SCAN+rVV10 and 11% in PBE0-D4, with biases of +8%, +3%, +17% and +3%. Part of that is the measurements', as two of one compound differ by 13% on average, in the 39 that have several. In rev-vdW-DF2 the change between 92 like pairs was off by 14 kJ/mol (81% of its mean size), with the right sign in 40 of the 53 changes of 10 kJ/mol or more.", "On 29, the kelvins at which a measured pressure is reached were off by 8%, 12%, 8% and 12%, in that order of methods, and the pressures by a mean 1.0, 1.6, 1.0 and 1.7 powers of ten. For the 16 metal-organics, hypothetical packings included, log10 of the calculated pressure over the measured one averaged +1.2, +1.9, +0.1 and +2.4, and 9 M(acac)3's entropies of sublimation were 12 to 20% too high, which r²SCAN+rVV10's high enthalpies offset.", "Hypothetical packings were off by 24% in 25 enthalpies and 15% in 6 temperatures, in rev-vdW-DF2. The worst temperature, ZrBr4's, was off by -44%.", "A second DFT program, our DFT code, repeated 44 early crystals' static energies on the same structures. It differed by a mean 1.5% in r²SCAN+rVV10, but was always lower in rev-vdW-DF2: by 4 to 7% for compounds with carbon, and by up to 18% for halides.", "In small crystals, 680 eV (six tested) or finer grids (five) moved the static energies by 0.6% at most. Another 3 Å on the least vacuum and the mesh's least repeat (eleven) moved them by up to 0.3%, or 2% in SbI3. A larger cell for the vibrations moved six crystals' entropies by up to 1.6%, and their lowest optical modes by up to 7%, but in 39 whose first cell had forces of over 0.04 eV/Å it moved the entropy by up to 6%, and in 17 of those a low mode by 10 to 58%. ", "For a random 30 early molecules of over 35 atoms, a longer search of the gas's shapes, from another seed, gained at most 0.6 kJ/mol (0.3% of the static energy). "], "spin": {"net_unpaired_electrons": "0", "about": "No other spin of the crystal's own molecule was calculated."}, "sublimation": [{"change": "Os(C9H12)(C6H10)(CO), crystal → Os(C9H12)(C6H10)(CO), gas", "static_energy_kJ_per_mol": {"rev-vdW-DF2": 111.9, "r²SCAN-D4": 100.2, "r²SCAN+rVV10": 118.1, "PBE0-D4": 95.5, "range": "22.6 kJ/mol, 21% of their mean size"}, "enthalpy_at_298_K_kJ_per_mol": {"rev-vdW-DF2": 107.8, "r²SCAN-D4": 96.1, "r²SCAN+rVV10": 114.0, "PBE0-D4": 91.3, "range": "22.7 kJ/mol, 22% of their mean size"}, "entropy_at_298_K_and_1_bar_J_per_mol_K": 213, "zero_point_change_kJ_per_mol": -1.8}], "vapour_pressure_over_the_crystal": {"°C": [25, 75, 125, 175], "log10_Pa": {"r²SCAN-D4": [-0.7, 1.7, 4.9], "r²SCAN+rVV10": [-3.8, -1.0, 1.1], "PBE0-D4": [2.4, 4.1, 5.4]}, "K_at_which_it_is_133_Pa_(1_Torr)": {"rev-vdW-DF2": 403, "r²SCAN-D4": 359, "r²SCAN+rVV10": 427, "PBE0-D4": 341, "range": "86 K, 22% of their mean size"}}, "parts_of_the_first_static_energy_kJ_per_mol": {"parting_the_rigid_molecules_in_rev-vdW-DF2": 114.0, "their_relaxing_in_the_gas_in_rev-vdW-DF2": -2.1, "the_D4_term_of_r²SCAN-D4": 69.5, "the_D4_term_of_PBE0-D4": 111.7}, "in_rev-vdW-DF2": {"mean_bonds_Å": {"relaxed_crystal": {"Os–C": 2.193}, "gas": {"Os–C": 2.19}}, "crystal": {"density_g_per_cm3": 2.093, "short_contacts_between_molecules_Å": {"C···H": 2.65, "O···H": 2.54, "H···H": 2.26, "Os···O": 4.25}, "lowest_optical_modes_at_Γ_cm-1": "36 42 49 51 53 58 61 63 73 80 93 96", "space_group": "P-1", "hall_symbol": "-P 1", "cell_Å_and_degrees": [7.352, 8.47, 11.798, 98.922, 101.005, 108.027], "fractional_sites": "Os 0.8369 0.3020 0.7638; O 0.6675 0.4872 0.9371; C 0.7342 0.4149 0.8729; C 0.8753 0.2363 0.4785; C 0.2633 0.4022 0.6657; C 0.7417 0.8557 0.8161; C 0.5378 0.0320 0.8495; C 0.0177 0.0250 0.7459; C 0.7963 0.9183 0.7078; C 0.7327 0.0077 0.9015; C 0.7294 0.4029 0.6161; C 0.0780 0.5447 0.7870; C 0.5555 0.0842 0.7336; C 0.0446 0.1804 0.8402; C 0.6802 0.0318 0.6684; C 0.9070 0.1705 0.9112; C 0.8963 0.3598 0.5908; C 0.0786 0.4348 0.6799; H 0.9428 0.1397 0.4942; H 0.9481 0.3060 0.4184; H 0.7187 0.1702 0.4314; H 0.2349 0.2772 0.6082; H 0.3609 0.4139 0.7521; H 0.3459 0.4999 0.6240; H 0.8533 0.8065 0.8584; H 0.5973 0.7506 0.7915; H 0.5100 0.1296 0.9105; H 0.4120 0.9111 0.8345; H 0.0715 0.0641 0.6700; H 0.1051 0.9491 0.7807; H 0.7656 0.8094 0.6329; H 0.7367 0.9817 0.9906; H 0.5860 0.3285 0.5530; H 0.7474 0.5374 0.6459; H 0.0157 0.6457 0.7783; H 0.2115 0.5843 0.8601; H 0.4303 0.1115 0.6850; H 0.1953 0.2724 0.8781; H 0.6445 0.0251 0.5728; H 0.9571 0.2627 0.9966"}, "gas": {"Os(C9H12)(C6H10)(CO)": {"search": "The learned potential OrbMol-v2 relaxed 24 shaken starts, with any groups turned, and no other isomer tried. DFT relaxed the shape that it has in the crystal's start, and the potential's lowest. They ended within 0.3 kJ/mol.", "ligand_atoms_at_bonding_distance": "Os has 9 C", "dipole_D": 3.07, "symmetry_within_0.3_Å": {"symmetry_number": 1, "is_chiral": true}, "lowest_modes_cm-1": "60 70 81 109 132 164 167 188 208 230 241 278", "structure_Å": "Os 0.160 -0.274 0.256; O 2.969 -0.676 1.409; C 1.910 -0.513 0.941; C -2.631 -1.969 -0.766; C -2.983 -0.122 1.637; C 0.364 2.607 -2.205; C 2.140 0.957 -1.757; C -1.552 2.022 -0.767; C -0.800 1.623 -2.042; C 1.446 2.207 -1.196; C -0.262 -2.412 0.137; C -0.573 -0.750 2.263; C 1.101 -0.148 -1.763; C -0.593 1.795 0.390; C -0.282 0.183 -1.876; C 0.815 1.877 0.167; C -1.550 -1.757 0.260; C -1.714 -0.884 1.377; H -2.205 -2.345 -1.707; H -3.213 -1.063 -0.985; H -3.335 -2.738 -0.401; H -3.544 0.127 0.726; H -2.778 0.807 2.187; H -3.645 -0.736 2.273; H 0.005 3.635 -2.028; H 0.782 2.575 -3.226; H 3.014 0.671 -1.152; H 2.510 1.159 -2.781; H -2.465 1.418 -0.644; H -1.876 3.081 -0.818; H -1.474 1.669 -2.915; H 2.178 3.022 -1.064; H -0.096 -2.946 -0.806; H 0.151 -2.940 1.003; H -0.086 -1.657 2.636; H -0.650 0.036 3.022; H 1.431 -1.133 -2.109; H -0.961 2.044 1.393; H -0.944 -0.592 -2.276; H 1.439 2.121 1.032"}}}, "run_times": ["r²SCAN single point on a molecule, to choose its spin, in VASP (40 atoms): 52 s on 16 vCPUs (AMD EPYC).", "rev-vdW-DF2 relaxation of a crystal and its cell in VASP (80 atoms): 1,576 s on 16 vCPUs (AMD EPYC).", "rev-vdW-DF2 force constants of a crystal by finite differences in VASP, 7 runs (240 atoms): 2,274 to 3,297 s each on 32 vCPUs (AMD EPYC, Intel Xeon).", "phonons and free energies from the force constants, in Phonopy (80 atoms): 6 s on 4 vCPUs (Intel Xeon).", "single points on a crystal, up to r²SCAN+rVV10, in VASP (80 atoms): 235 s on 16 vCPUs (AMD EPYC).", "single points on a crystal, up to PBE0, in VASP (80 atoms): 1,582 s on 16 vCPUs (AMD EPYC).", "rev-vdW-DF2 single point on a molecule in its crystal's shape, in VASP (40 atoms): 102 s on 16 vCPUs (Intel Xeon).", "a search of a molecule's shapes, with the learned potential OrbMol-v2 (40 atoms): 120 s on 8 vCPUs (AMD EPYC).", "rev-vdW-DF2 relaxation of a molecule in VASP, 2 runs (40 atoms): 1,056 to 1,089 s each on 16 vCPUs (AMD EPYC).", "rev-vdW-DF2 force constants of a molecule by finite differences in VASP, 6 runs (40 atoms): 1,642 to 2,020 s each on 16 vCPUs (AMD EPYC, Intel Xeon).", "single points on a molecule, up to r²SCAN+rVV10, in VASP (40 atoms): 316 s on 16 vCPUs (AMD EPYC).", "single points on a molecule, up to PBE0, in VASP (40 atoms): 271 s on 16 vCPUs (Intel Xeon)."]}